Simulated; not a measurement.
{"formula": "RbBa2Cr2Cl11", "space_group": "I4/mmm", "property": "Bader charges", "method": {"name": "r²SCAN+U+rVV10 (U = 1 eV on Cr), with Bader's analysis of the density", "program": "our DFT code", "known_error": "In our tests on over 100 crystals, our DFT code's and VASP's mean charges of an element differed by 0.01 e in the median, and by about 0.3 e at most, in perchlorates, where our DFT code's match a calculation with all the electrons."}, "notes": ["A Bader charge is not an oxidation state: in a salt it's usually smaller, and in an alloy it also counts how the atoms share the space.", "Our own script averages the atoms' charges, and gives any maximum of the density on a bond between two like atoms of a non-metal or metalloid to those atoms.", "The remaining notes are on the crystal's structure and ground state.", "In our tests on five chlorides and bromides, the gap in r²SCAN with a U was up to 1.5 eV too narrow.", "r²SCAN+U+rVV10 can choose the wrong magnetic order, or give one to a crystal that really has none."], "structure": {"cell": {"a": 6.886, "c": 18.611}, "sites": [["Rb", "2a", 0, 0, 0], ["Ba", "4d", 0, 0.5, 0.25], ["Cr", "4e", 0, 0, 0.3738], ["Cl", "2b", 0, 0, 0.5], ["Cl", "4e", 0, 0, 0.2491], ["Cl", "16m", 0.2409, 0.2409, 0.3695]], "relaxed_in": "r²SCAN+U+rVV10 (U = 1 eV on Cr)", "starting_structure": "a calculated one, made by putting other elements into a structure from the Materials Project or the Crystallography Open Database and relaxing it with the learned potential PET-OMat"}, "values": {"mean_charges_e": {"Rb": 0.91, "Ba": 1.64, "Cr": 1.66, "Cl": -0.68}, "mean_basin_volumes_Å3": {"Rb": 30.2, "Ba": 25.7, "Cr": 8.9, "Cl": 28.6}}, "ground_state": {"method": "r²SCAN+U+rVV10", "program": "our DFT code", "energy_above_hull_meV_per_atom": 23, "magnetic_order": "antiferromagnetic"}, "notes_on_the_results": {"notes": ["The basins leave out 6% of the cell, where the density is under 0.001 electrons per bohr³."]}, "run_times": {"this_property": ["Our DFT code, r²SCAN+U+rVV10 single point with Bader charges (16 atoms, 100 k-points, spin-polarised): 60 s on 16 vCPUs (Intel Xeon)."]}}